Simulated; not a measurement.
{"formula": "TiPd4Zn2In", "space_group": "P4/mmm", "property": "electric field gradients and quadrupole couplings", "method": {"name": "r²SCAN", "program": "our DFT code", "known_error": "In our tests on 74 crystals, 83 quadrupole couplings of various elements lay typically 10% from the measured ones, and within 25% four times in five, though small ones can be far off."}, "notes": ["The gradients are for atoms at rest. Vzz is the tensor's principal value of largest size. A coupling is the size of eQVzz/h, for the isotope's tabulated quadrupole moment Q (Stone, IAEA, INDC(NDS)-0833, 2021). A site's number counts its element's sites in the structure's order.", "Spin–orbit coupling is left out, which can move the gradients at and beside In. In our tests it moved some heavy elements' by next to nothing, and Bi's in Bi₂Se₃ by over half.", "The gradient at Pd is what is left of large parts that cancel. In our repeats of gradients over 0.3 × 10²¹ V/m² that passed our other checks, our DFT code's and VASP's sizes differed by over a quarter at 3 of 36 sites of Pd and 12 of 55 of Pt."], "caution": "Some of these results are doubtful; see the notes after them.", "values": {"sites": {"Ti": {"Vzz_1e21_V_per_m2": 1.53, "asymmetry": 0.0, "isotope": "49Ti", "quadrupole_coupling_size_MHz": 9.15, "highest_NQR_line_MHz": 1.96}, "Pd": {"Vzz_1e21_V_per_m2": 5.51, "asymmetry": 0.03, "isotope": "105Pd", "quadrupole_coupling_size_MHz": 87.9, "highest_NQR_line_MHz": 26.4}, "Zn1": {"Vzz_1e21_V_per_m2": -0.01}, "Zn2": {"Vzz_1e21_V_per_m2": 2.88, "asymmetry": 0.0, "isotope": "67Zn", "quadrupole_coupling_size_MHz": 8.51, "highest_NQR_line_MHz": 2.55}, "In": {"Vzz_1e21_V_per_m2": 1.85, "asymmetry": 0.0, "Vzz_axis": "along c (towards a neighbouring Zn)", "isotope": "115In", "quadrupole_coupling_size_MHz": 34.6, "highest_NQR_line_MHz": 5.76}}}, "structure": {"cell": {"a": 4.53, "c": 5.938}, "sites": [["Ti", "1a", 0, 0, 0], ["Pd", "4i", 0, 0.5, 0.2452], ["Zn", "1b", 0, 0, 0.5], ["Zn", "1c", 0.5, 0.5, 0], ["In", "1d", 0.5, 0.5, 0.5]], "relaxed_in": "r²SCAN", "starting_structure": "a calculated one from the Open Quantum Materials Database"}, "ground_state": {"method": "r²SCAN", "program": "our DFT code", "energy_above_hull_meV_per_atom": 48, "magnetic_order": "none"}, "notes_on_the_results": {"notes": ["By Löwdin's projections, In's p orbital along the axis of Vzz holds 0.87 electrons, and the two across it 0.93 each on average. These counts move charge from anions to cations, so they compare only between sites with like neighbours, and to about 0.03 electron. In our tests an imbalance of under 0.2 electron followed the gradient poorly.", "At Ti, Pd, Zn1 and Zn2, a coarser mesh of k-points may change the gradient by up to a quarter, or by 0.04 × 10²¹ V/m² where it is small.", "At Zn1 the asymmetry comes out as 0.00, and 67Zn's coupling and highest NQR line as 0.044 and 0.013 MHz. Only Vzz is given as a value, and it shows only that the gradient is near zero, since in a metal so small a one may be mostly the k-mesh's noise."]}, "run_times": {"this_property": ["Our DFT code, r²SCAN single point with electric field gradients (8 atoms, 3,240 k-points): 17 s on 16 vCPUs (AMD EPYC).", "Our DFT code, r²SCAN single point with electric field gradients (8 atoms, 1,536 k-points): 36 s on 4 vCPUs (AMD EPYC).", "Our DFT code, r²SCAN single point (8 atoms, 720 k-points): 29 s on 4 vCPUs (AMD EPYC).", "Together these used 8.9 vCPU-minutes."]}}